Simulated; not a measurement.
{"formula": "TaV2Sn", "space_group": "P4/mmm", "property": "altermagnetism and spin splitting", "method": {"name": "r²SCAN", "program": "dft", "known_error": "Its classing of a given order agreed with a second analysis for all 137 antiferromagnets in our tests, so it is as sure as the calculated order and structure."}, "notes": ["The values leave out spin–orbit coupling.", "The remaining notes are on the crystal's structure and ground state.", "r²SCAN can give a metal moments that are too large, or that the real one lacks, and can choose the wrong order.", "r²SCAN's large moments on V made several metals' volumes over 5% too large in our tests."], "structure": {"cell": {"a": 3.351, "c": 5.998}, "sites": [["Ta", "1a", 0, 0, 0], ["V", "2h", 0.5, 0.5, 0.233], ["Sn", "1b", 0, 0, 0.5]], "relaxed_in": "r²SCAN", "starting_structure": "a calculated one from the Alexandria database"}, "values": {"is_altermagnet": false, "largest_spin_moment_within_a_sphere_μB": 1.67}, "ground_state": {"method": "r²SCAN", "program": "dft", "energy_above_hull_meV_per_atom": 42, "magnetic_order": "antiferromagnetic"}, "notes_on_the_results": {"notes": ["In the calculated order, spins are opposed in all of the V–V pairs at 2.80 Å and in all at 3.20 Å. The real crystal's pattern can be another.", "It isn't an altermagnet, since a translation takes one spin's atoms to the other's, which makes the two spins' bands the same at every k-point. None of the orders that were searched is one."]}}